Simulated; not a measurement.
{"formula": "C10H8Cl4O6Pb", "space_group": "C2/c", "property": "point defect", "of": {"defect": "C vacancy", "site": ["C", "8f", 0.2298, 0.3786, 0.6337]}, "method": {"name": "r²SCAN+rVV10 supercell at one k-point, searched from several starting structures in PBEsol, corrected for its size, and set against HSE06's band edges", "program": "VASP 6.6.1, with our DFT code for the band edges and the permittivity, and pydefect 0.10.1 for the correction"}, "notes": ["Only the nearest neighbours are listed, so longer bonds may be left out.", "The remaining notes are on the crystal's structure and ground state.", "The gap in r²SCAN+rVV10 is typically 20 to 30% too narrow, by our tests."], "caution": "Some of these results are doubtful; see the notes after them.", "values": {"stable_charges": null, "transition_levels": null, "formation_energy_with_fermi_level_at_valence_band_top_eV": null, "formation_energy_with_fermi_level_in_mid_gap_eV": null}, "structure": {"cell": {"a": 12.976, "b": 15.784, "c": 7.795, "beta": 96.84}, "sites": [["Pb", "4e", 0, 0.048, 0.25], ["H", "8f", 0.1599, 0.123, 0.5217], ["H", "8f", 0.1851, 0.4113, 0.5262], ["H", "8f", 0.1924, 0.318, 0.6547], ["H", "8f", 0.2306, 0.4174, 0.7499], ["C", "8f", 0.1323, 0.1012, 0.8732], ["C", "8f", 0.1434, 0.247, 1.0047], ["C", "8f", 0.1932, 0.1788, 0.9368], ["C", "8f", 0.1999, 0.3179, 0.0673], ["C", "8f", 0.2298, 0.3786, 0.6337], ["O", "8f", 0.1007, 0.0534, 0.9851], ["O", "8f", 0.1166, 0.0873, 0.7144], ["O", "8f", 0.1659, 0.1355, 0.4002], ["Cl", "8f", 0.0116, 0.243, 1.0107], ["Cl", "8f", 0.1372, 0.4038, 0.1435]], "relaxed_in": "r²SCAN+rVV10", "starting_structure": "a measured one from the Crystallography Open Database"}, "ground_state": {"method": "r²SCAN+rVV10", "program": "our DFT code", "energy_above_hull_meV_per_atom": 291, "magnetic_order": "none"}, "notes_on_the_results": {"notes": ["Charges from +2 to −2 were calculated, in a supercell of 116 atoms whose images lie 12.4 Å apart. There, at one mean-value k-point, away from Γ, VASP relaxed 15 defect structures with PBEsol, and then, with r²SCAN+rVV10, the best at each charge that the defect held. A relaxation stops, often at its first step in the second functional, once it is predicted to gain under 4 meV more in the first or 8 meV in the second, and that gain is counted. One that runs out of steps may have up to 50 meV left. The size correction (after Kumagai and Oba) uses a static permittivity of 4.3 to 5.6 by axis. Of three sites it is on the one that is lowest at a charge of 0, by 1.96 and 3.51 eV in PBEsol. Its other charges were started only there, and on another site its levels may differ. Of the five sites that C has, only three were calculated.", "The band edges are HSE06's, by our DFT code, 4.7 eV apart. Aligned by the mean electrostatic potential, HSE06's valence-band top lies 0.55 eV below r²SCAN+rVV10's, and its conduction-band bottom 0.37 eV above r²SCAN+rVV10's, whose gap is 3.76 eV with the supercell's settings. These values leave out spin–orbit coupling, which narrows the ground state's gap by 0.07 eV. Unless it is said below, a deep level stays put while those edges move, so its depth changes by that edge's shift.", "The defect's levels aren't settled, since at a charge of −2 the whole cell rearranged. Started from the same rearrangement, the perfect supercell gains nothing that matters in PBEsol, so the rearrangement is the defect's own, and reaches too far for this cell.", "The study goes on without counting those runs of the defect, so none of the numbers below is settled. That leaves no calculated state at a charge of −2, though one there may be stable. It may lie far lower, so any formation energy below may be far too high, and any charge beyond those that were calculated is a guess. As the Fermi level rises through the gap, the defect's charge goes from 0 to −1. (0/−1) lies 4.15 eV above the valence-band top and 0.53 eV below the conduction-band bottom.", "At a charge of 0, one H atom nearby moves 1.9 Å, and then has 1 H at 0.76 Å, while 2 other H atoms move 1.3 Å, and 4 atoms have between them formed 1 H–H bond of 0.76 Å and 1 H–O bond of 0.97 Å. At a charge of −1, with one unpaired electron and 48% of the atoms' spin on three C, one H atom nearby moves 1.9 Å, and then has 1 H at 0.76 Å, while 2 other H atoms move 1.2 to 1.5 Å, and 4 atoms have between them formed 1 H–H bond of 0.76 Å and 1 H–O bond of 0.97 Å.", "Formation energy, not settled: −0.05 eV with the Fermi level in mid-gap (−0.05 eV at the valence-band top and −0.57 eV at the conduction-band bottom), with a chemical potential, counted from the element at 0 K, of 0.00 eV for C, in equilibrium with elemental C, solid (H₃O)Cl from the Materials Project and solid (H₃O)Cl·2H₂O from the Materials Project. By these energies the crystal can't form from Cl₂, H₂ and O₂ at 1000 K and 1 bar (−1.20 eV for Cl, −0.71 eV for H and −1.10 eV for O), so, of the growths that its competing phases allow, the one that needs the least of those gases is taken, whether or not it is the best. Where the energy is below zero, the defect would form until it had moved the Fermi level. These energies put the crystal 291 meV per atom above its competing phases of other formulas, so it is taken as level with them, which narrows the chemical potentials' range or fixes them.", "At a charge of −1 the defect can capture a hole from the valence-band top, which frees 4.15 eV. Its luminescence isn't settled, since its levels aren't, so these numbers are only for information. The atoms then move, by 7.8 amu^½ Å in mass-weighted distance, and give 0.91 eV to phonons, so the emission peaks at 3.24 eV. Of that relaxation, 0.16 eV is the correction for the cell's size, mostly for the ions' polarisation beyond it. The motion and its forces are only those within the cell. By the forces that set off that motion, the phonons' mean energy is 108 meV, and so the Huang–Rhys factor is 8.4. That makes the band 0.74 eV wide at half its height in the cold, and 0.75 eV at 300 K. The two states' parabolas cross 2.9 eV up, which is the classical barrier to capture without light. Any error in HSE06's gap passes into these energies.", "At a charge of −2 at least one starting structure didn't settle, or rearranged the whole cell, and is left out.", "These further numbers aren't settled. A state at a charge of −2 isn't counted, since the whole cell rearranged. If it is counted, then by r²SCAN+rVV10's own states, at 0, −1 and −2, (0/−2) lies 1.00 eV below the conduction-band bottom.", "The remaining notes are on the crystal's structure and ground state.", "Its volume ends 5% smaller than in the measured structure from which it began."], "on_the_method": {"known_error": "This sort of defect wasn't checked systematically, but donors' levels deeper than 0.1 eV were 0.4 eV from measured ones on average, and anion vacancies' 0.6 eV; formation energies were 0.5 eV off for Schottky and Frenkel pairs, nearly all in halides, and a like calculation of neutral oxygen vacancies was 0.8 eV off."}}, "run_times": {"this_property": ["Our DFT code, r²SCAN single point, 2 runs (58 atoms): 10 s (12 k-points) and 22 s (54 k-points) on 16 vCPUs (AMD EPYC).", "Our DFT code, r²SCAN single point with band energies, 4 runs (58 atoms): from 14 s (12 k-points, bands at 10 k-points) to 28 s (12 k-points, bands at 47 k-points) on 16 vCPUs (AMD EPYC), summing to 79 s.", "Our DFT code, HSE06 single point with band energies (58 atoms, 8 k-points, bands at 1 k-point): 2.4 min on 32 vCPUs (AMD EPYC).", "Our DFT code, r²SCAN DFPT Γ-point phonons, permittivity and Born charges with their ground state (58 atoms, 12 k-points, further k-points of its own for the field's response): 2.6 min on 16 vCPUs (AMD EPYC).", "pydefect, finite-size charge corrections, 16 runs: 2 s each on 4 vCPUs, summing to 32 s.", "Its runs, timed or not, include those on the perfect crystal, and any on an element, but not those behind its hull of competing phases."]}}